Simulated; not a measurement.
{"series": "Capture at the (+1/0) level of Ge_Si in α-quartz SiO₂, alone and with a neighbouring defect", "what_changes": "the neighbour", "about": "These values are gathered from the members' own records, and the series may have further members that aren't given here. A pair of members is compared in the methods that have both. The methods disagree on it if two put it in opposite orders, each by more than any stated margin, and it's otherwise too close to tell if one is within that margin. Signs are counted likewise. A percentage is null where the mean size is within the margin. Agreement between methods doesn't show that they're right.", "quantities": [{"quantity": "the level above the valence band, in eV", "methods_and_checks": ["DFT, in supercells of 120 to 224 sites, with the screened hybrid HSE06, r²SCAN with 1/ε∞ of exact exchange (DD-r²SCAN), the middle-range hybrid HISS and plain r²SCAN. Each has its own band edges and its own curves, along the line between the two charges' minima. A small v is a vacancy. HSE06's levels passed their lab check, missing 55 measured ones, mostly in Si, Ge and GaN, by 0.13 eV on average (10% of the gap), while HISS's and r²SCAN's failed it. HSE06's differences within a host missed by 0.14 eV, nearly their own mean size, its only three in oxides were about 0.4 eV too shallow, and no gate oxide or silicon nitride was checked."], "members": [{"member": "Ge_Si–v_Si", "note": "Its own record has further notes. The search for starts, in HSE06 or r²SCAN, met a state well under its own lowest Ge_Si–v_Si(+1), at this charge or another, in which the host had rearranged further or another defect had formed. That state wasn't taken as a start.", "HSE06": 1.32, "DD-r²SCAN": 2.85, "HISS": 1.84, "r²SCAN": 0.53}, {"member": "Ge_Si–H_i", "note": "0 is never the stable charge. Its own record has further notes. In Ge_Si–H_i(0), Ge has left its site.", "HSE06": 4.98, "DD-r²SCAN": 6.72, "HISS": 5.8, "r²SCAN": 3.96}, {"member": "Ge_Si–Li_i", "note": "0 is never the stable charge. Its own record has further notes.", "HSE06": 5.8, "DD-r²SCAN": 7.67, "HISS": 6.71, "r²SCAN": 4.77}, {"member": "B_Si–Ge_Si", "note": "Its own record has further notes. It's outside the gap in r²SCAN.", "HSE06": 0.33}, {"member": "C_Si–Ge_Si", "note": "Its own record has further notes.", "DD-r²SCAN": 2.62, "HISS": 1.42, "r²SCAN": 0.04}, {"member": "Ge_Si–N_O", "note": "Its own record has further notes.", "HSE06": 1.17, "DD-r²SCAN": 2.92, "HISS": 1.83, "r²SCAN": 0.36}, {"member": "Ge_Si–O_i", "note": "Its own record has further notes.", "HSE06": 1.21, "DD-r²SCAN": 2.8, "HISS": 1.78, "r²SCAN": 0.35}, {"member": "Ge_Si–F_i", "note": "Its own record has further notes. It's outside the gap in r²SCAN.", "HSE06": 1.03, "r²SCAN": -0.07}, {"member": "Ge_Si–Mg_Si", "note": "Its own record has further notes. In Ge_Si–Mg_Si(+1), Mg has left its site. In Ge_Si–Mg_Si(0), Mg has left its site.", "HSE06": 1.36}, {"member": "Al_Si–Ge_Si", "note": "Its own record has further notes. It's outside the gap in r²SCAN.", "HSE06": 0.05, "DD-r²SCAN": 1.69, "HISS": 0.57, "r²SCAN": -0.21}, {"member": "Ge_Si–P_Si", "note": "0 is never the stable charge. Its own record has further notes.", "HSE06": 5.7, "DD-r²SCAN": 7.59, "HISS": 6.62, "r²SCAN": 4.67}, {"member": "Ge_Si–S_O", "note": "Its own record has further notes.", "HSE06": 1.35, "DD-r²SCAN": 2.98, "HISS": 1.98, "r²SCAN": 0.59}, {"member": "Ge_Si–K_i", "note": "0 is never the stable charge. Its own record has further notes.", "HSE06": 5.9, "DD-r²SCAN": 7.73, "HISS": 6.79, "r²SCAN": 4.87}, {"member": "Ge_Si–Cu_i", "note": "0 is never the stable charge. Its own record has further notes.", "HSE06": 5.55, "r²SCAN": 4.42}, {"member": "Ga_Si–Ge_Si", "note": "Its own record has further notes. It's outside the gap in r²SCAN.", "HSE06": 0.15, "DD-r²SCAN": 1.82, "HISS": 0.7}, {"member": "As_Si–Ge_Si", "note": "0 is never the stable charge. Its own record has further notes.", "HSE06": 4.46, "DD-r²SCAN": 6.3, "HISS": 5.35, "r²SCAN": 3.41}]}, {"quantity": "the mean of the two charges' relaxation energies, in eV", "methods_and_checks": ["DFT, in supercells of 120 to 224 sites, with the screened hybrid HSE06, r²SCAN with 1/ε∞ of exact exchange (DD-r²SCAN), the middle-range hybrid HISS and plain r²SCAN. Each has its own band edges and its own curves, along the line between the two charges' minima. A small v is a vacancy. These missed their lab check: 20 in HSE06, mostly in GaN, were too large by 0.17 eV on average (53% of their mean), as an offset and not a factor, though changes within a host were good to 28%."], "members": [{"member": "Ge_Si–v_Si", "note": "Its own record has further notes. In r²SCAN the relaxation energy of Ge_Si–v_Si(+1) is from a calculated point that the curves leave out, where the carrier has partly spread.", "HSE06": 1.54, "DD-r²SCAN": 1.71, "HISS": 1.67}, {"member": "Ge_Si–H_i", "note": "0 is never the stable charge. Its own record has further notes. In Ge_Si–H_i(0), Ge has left its site. r²SCAN's rests on an extended curve.", "HSE06": 2.79, "DD-r²SCAN": 3.22, "HISS": 3.13}, {"member": "Ge_Si–Li_i", "note": "0 is never the stable charge. Its own record has further notes. HSE06's, DD-r²SCAN's, HISS's and r²SCAN's rest on an extended curve.", "DD-r²SCAN": 2.9}, {"member": "B_Si–Ge_Si", "note": "Its own record has further notes. HSE06's rests on an extended curve.", "HSE06": 1.14}, {"member": "C_Si–Ge_Si", "note": "Its own record has further notes. HSE06's, HISS's and r²SCAN's rest on an extended curve.", "HSE06": 2.53, "DD-r²SCAN": 2.79, "HISS": 2.91}, {"member": "Ge_Si–N_O", "note": "Its own record has further notes. In r²SCAN the relaxation energy of Ge_Si–N_O(+1) is from a calculated point that the curves leave out, where the carrier has partly spread.", "HSE06": 1.55}, {"member": "Ge_Si–O_i", "note": "Its own record has further notes. HSE06's and r²SCAN's rest on an extended curve.", "HSE06": 1.82, "DD-r²SCAN": 2.0, "HISS": 1.95}, {"member": "Ge_Si–F_i", "note": "Its own record has further notes. HSE06's rests on an extended curve. In r²SCAN the relaxation energy of Ge_Si–F_i(+1) is from a calculated point that the curves leave out, where the carrier has partly spread.", "HSE06": 3.79}, {"member": "Ge_Si–Mg_Si", "note": "Its own record has further notes. In Ge_Si–Mg_Si(+1), Mg has left its site. In Ge_Si–Mg_Si(0), Mg has left its site. r²SCAN's rests on an extended curve.", "HSE06": 1.45, "r²SCAN": 1.12}, {"member": "Al_Si–Ge_Si", "note": "Its own record has further notes. HSE06's, HISS's and r²SCAN's rest on an extended curve.", "HSE06": 0.88, "DD-r²SCAN": 1.59, "HISS": 1.43}, {"member": "Ge_Si–P_Si", "note": "0 is never the stable charge. Its own record has further notes. HSE06's, DD-r²SCAN's, HISS's and r²SCAN's rest on an extended curve.", "HSE06": 2.45, "DD-r²SCAN": 3.12}, {"member": "Ge_Si–S_O", "note": "Its own record has further notes. r²SCAN's rests on an extended curve.", "HSE06": 1.05, "DD-r²SCAN": 1.15, "HISS": 1.13, "r²SCAN": 0.92}, {"member": "Ge_Si–K_i", "note": "0 is never the stable charge. Its own record has further notes. HSE06's, DD-r²SCAN's, HISS's and r²SCAN's rest on an extended curve."}, {"member": "Ge_Si–Cu_i", "note": "0 is never the stable charge. Its own record has further notes. HSE06's and r²SCAN's rest on an extended curve.", "HSE06": 2.35}, {"member": "Ga_Si–Ge_Si", "note": "Its own record has further notes. HSE06's and HISS's rest on an extended curve.", "HSE06": 1.04, "DD-r²SCAN": 1.59, "HISS": 1.49}, {"member": "As_Si–Ge_Si", "note": "0 is never the stable charge. Its own record has further notes.", "DD-r²SCAN": 2.94, "HISS": 2.84, "r²SCAN": 2.36}]}, {"quantity": "the classical barrier to capturing an electron, in eV, where the level is in the gap and the curves give one under 2.5", "methods_and_checks": ["DFT, in supercells of 120 to 224 sites, with the screened hybrid HSE06, r²SCAN with 1/ε∞ of exact exchange (DD-r²SCAN), the middle-range hybrid HISS and plain r²SCAN. Each has its own band edges and its own curves, along the line between the two charges' minima. A small v is a vacancy. These missed their lab check: half of 16 in HSE06 were 0.12 to 2.3 eV where the measured activation energy is under 0.09, so a high one doesn't show that the real capture is slow."], "members": [{"member": "Ge_Si–v_Si", "note": "Its own record has further notes. HSE06's is over 2.5."}, {"member": "Ge_Si–H_i", "note": "0 is never the stable charge. Its own record has further notes. In Ge_Si–H_i(0), Ge has left its site. HSE06's is not found, as the level stops moving."}, {"member": "Ge_Si–Li_i", "note": "0 is never the stable charge. Its own record has further notes. HSE06's, DD-r²SCAN's, HISS's and r²SCAN's rest on an extended curve.", "HSE06": 0.02, "DD-r²SCAN": 0.0, "HISS": 0.04, "r²SCAN": 0.03}, {"member": "B_Si–Ge_Si", "note": "Its own record has further notes. HSE06's is over 2.5."}, {"member": "C_Si–Ge_Si", "note": "Its own record has further notes. HSE06's is not found, as the level stops moving."}, {"member": "Ge_Si–N_O", "note": "Its own record has further notes. HSE06's is over 2.5."}, {"member": "Ge_Si–O_i", "note": "Its own record has further notes. HSE06's is over 2.5. r²SCAN's rests on an extended curve."}, {"member": "Ge_Si–F_i", "note": "Its own record has further notes. HSE06's is not found, as the level stops moving."}, {"member": "Ge_Si–Mg_Si", "note": "Its own record has further notes. In Ge_Si–Mg_Si(+1), Mg has left its site. In Ge_Si–Mg_Si(0), Mg has left its site. HSE06's is over 2.5."}, {"member": "Al_Si–Ge_Si", "note": "Its own record has further notes. HSE06's is over 2.5."}, {"member": "Ge_Si–P_Si", "note": "0 is never the stable charge. Its own record has further notes. HSE06's, DD-r²SCAN's, HISS's and r²SCAN's rest on an extended curve.", "HSE06": 0.0, "DD-r²SCAN": 0.0, "HISS": 0.04, "r²SCAN": 0.03}, {"member": "Ge_Si–S_O", "note": "Its own record has further notes. HSE06's is over 2.5."}, {"member": "Ge_Si–K_i", "note": "0 is never the stable charge. Its own record has further notes. HSE06's, DD-r²SCAN's, HISS's and r²SCAN's rest on an extended curve.", "HSE06": 0.06, "DD-r²SCAN": 0.02, "HISS": 0.09}, {"member": "Ge_Si–Cu_i", "note": "0 is never the stable charge. Its own record has further notes. HSE06's and r²SCAN's rest on an extended curve.", "HSE06": 0.02, "r²SCAN": 0.01}, {"member": "Ga_Si–Ge_Si", "note": "Its own record has further notes. HSE06's is over 2.5. In HSE06 the carrier moves to other atoms on the way to the conduction band, and the curves follow it."}, {"member": "As_Si–Ge_Si", "note": "0 is never the stable charge. Its own record has further notes. HSE06's is not found, as the level stops moving."}]}, {"quantity": "the classical barrier to capturing a hole, in eV, where the level is in the gap and the curves give one under 2.5", "methods_and_checks": ["DFT, in supercells of 120 to 224 sites, with the screened hybrid HSE06, r²SCAN with 1/ε∞ of exact exchange (DD-r²SCAN), the middle-range hybrid HISS and plain r²SCAN. Each has its own band edges and its own curves, along the line between the two charges' minima. A small v is a vacancy. These missed their lab check: half of 16 in HSE06 were 0.12 to 2.3 eV where the measured activation energy is under 0.09, so a high one doesn't show that the real capture is slow."], "members": [{"member": "Ge_Si–v_Si", "note": "Its own record has further notes. HSE06's, HISS's and r²SCAN's rest on an extended curve.", "HSE06": 0.0, "HISS": 0.01, "r²SCAN": 0.09}, {"member": "Ge_Si–H_i", "note": "0 is never the stable charge. Its own record has further notes. In Ge_Si–H_i(0), Ge has left its site."}, {"member": "Ge_Si–Li_i", "note": "0 is never the stable charge. Its own record has further notes."}, {"member": "B_Si–Ge_Si", "note": "Its own record has further notes."}, {"member": "C_Si–Ge_Si", "note": "Its own record has further notes. HSE06's, DD-r²SCAN's, HISS's and r²SCAN's rest on an extended curve.", "DD-r²SCAN": 0.0}, {"member": "Ge_Si–N_O", "note": "Its own record has further notes. r²SCAN's rests on an extended curve.", "HSE06": 0.01, "HISS": 0.01}, {"member": "Ge_Si–O_i", "note": "Its own record has further notes. HSE06's and r²SCAN's rest on an extended curve.", "HSE06": 0.04, "HISS": 0.0}, {"member": "Ge_Si–F_i", "note": "Its own record has further notes."}, {"member": "Ge_Si–Mg_Si", "note": "Its own record has further notes. In Ge_Si–Mg_Si(+1), Mg has left its site. In Ge_Si–Mg_Si(0), Mg has left its site. HSE06's and r²SCAN's rest on an extended curve.", "HSE06": 0.01, "r²SCAN": 0.01}, {"member": "Al_Si–Ge_Si", "note": "Its own record has further notes. HSE06's and DD-r²SCAN's rest on an extended curve.", "DD-r²SCAN": 0.02}, {"member": "Ge_Si–P_Si", "note": "0 is never the stable charge. Its own record has further notes."}, {"member": "Ge_Si–S_O", "note": "Its own record has further notes. r²SCAN's rests on an extended curve.", "HSE06": 0.04, "r²SCAN": 0.02}, {"member": "Ge_Si–K_i", "note": "0 is never the stable charge. Its own record has further notes."}, {"member": "Ge_Si–Cu_i", "note": "0 is never the stable charge. Its own record has further notes."}, {"member": "Ga_Si–Ge_Si", "note": "Its own record has further notes. HSE06's, DD-r²SCAN's and HISS's rest on an extended curve.", "DD-r²SCAN": 0.03, "HISS": 0.09}, {"member": "As_Si–Ge_Si", "note": "0 is never the stable charge. Its own record has further notes."}]}]}